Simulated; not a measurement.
{"formula": "Cd4BeS5", "space_group": "I-4", "property": "spin–orbit splittings at the band edges", "method": {"name": "r²SCAN with spin–orbit coupling", "program": "dft", "known_error": "In our tests on 11 semiconductors with no atom heavier than tellurium, r²SCAN's split-off energies were typically 5% under the measured ones (in Carrier and Wei, arXiv:cond-mat/0403409), while its gaps are usually too narrow, and its spin splittings have had only one test against measurement (Sakano et al., arXiv:1205.3005)."}, "notes": ["The bands, and so the gap, were made self-consistent with spin–orbit coupling, with no atom moved.", "The remaining notes are on the crystal's structure and ground state.", "The gap in r²SCAN is typically 20 to 30% too narrow, by our tests."], "structure": {"cell": {"a": 8.924, "c": 5.69}, "sites": [["Cd", "8g", 0.1046, 0.2902, 0.4998], ["Be", "2a", 0, 0, 0], ["S", "2c", 0, 0.5, 0.25], ["S", "8g", 0.0836, 0.8218, 0.7862]], "relaxed_in": "r²SCAN", "starting_structure": "a calculated one, made by putting other elements into a structure from the Materials Project or the Crystallography Open Database and relaxing it with the learned potential PET-OMat"}, "values": {"r²SCAN_gap_without_the_coupling_eV": 2.04, "r²SCAN_gap_with_the_coupling_eV": 2.02, "valence_top_at": "Γ", "conduction_bottom_at": "Γ", "valence_split_off_energy_eV": 0.055, "valence_spin_splitting_meV": 0, "valence_spin_splitting_coefficient_α_eV_Å": "under 0.05", "conduction_spin_splitting_meV": 0, "conduction_spin_splitting_coefficient_α_eV_Å": "under 0.05"}, "ground_state": {"method": "r²SCAN", "program": "dft", "energy_above_hull_meV_per_atom": 25, "magnetic_order": "none"}, "notes_on_the_results": {"notes": ["Without the coupling, the valence edge at Γ has three levels within 21 meV. With it, the second pair of levels there lies 11 meV lower than the first, and the third 63 meV lower. That fits one threefold level which the crystal field has split, with a split-off energy of 55 meV, though the levels' orbitals weren't examined.", "Without the coupling, the conduction edge isn't a threefold level that lies clear of the other bands, so it gets no split-off energy.", "Spins at the valence edge: the band's two branches lie within 1 meV of each other. Near Γ they have no splitting that is linear in k, or one with a coefficient under 0.05 eV Å.", "Spins at the conduction edge: the band's two branches lie within 1 meV of each other. Near Γ they have no splitting that is linear in k, or one with a coefficient under 0.05 eV Å."]}, "run_times": {"this_property": ["r²SCAN+SOC single point with band energies (10 atoms, 45 k-points, with a search for the band edges over many further k-points): 51 s on 16 vCPUs (AMD EPYC)."]}}